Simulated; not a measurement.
{"material": "amorphous Si₉₅Ca₅ oxide", "nominal_atomic_percent": {"Ca": 1.69, "O": 66.1, "Si": 32.2}, "how_its_cells_were_made": "The learned potential PET-MAD-S 1.6 cooled 6 melts of about 100 atoms (starting temperature 4200 to 4500 K) at 93 to 99 K/ps, with its pressure corrected to DFT's, to 45% of their starting temperature, and then to 300 K in a few ps. VASP, in r²SCAN+rVV10 without spin, then relaxed each glass's atoms and volume at 0 K. Springs kept the hot anions from pairing. So fast a quench leaves more disorder than a real glass has, and the composition may really crystallise or unmix.", "cell": "Number 6 of 6. One cell's values scatter about the glass's.", "atoms_in_the_cell": {"Ca": 1, "O": 67, "Si": 33}, "structure": {"method": "A learned potential's quench, last relaxed in r²SCAN+rVV10 by our DFT code.", "cubic_cell_side_angstrom": 11.287, "positions_angstrom": {"Ca": [[1.25, 4.54, 10.17]], "O": [[8.31, 10.78, 7.02], [0.78, 11.28, 4.31], [9.7, 7.23, 4.94], [10.64, 11.19, 8.95], [10.18, 3.34, 7.24], [2.38, 6.25, 8.64], [0.95, 2.35, 3.06], [7.13, 7.97, 4.94], [9.97, 9.62, 1.87], [7.03, 8.46, 7.62], [5.83, 1.4, 3.1], [6.4, 0.26, 8.53], [8.0, 2.81, 3.35], [6.66, 4.52, 10.65], [3.09, 5.67, 6.19], [9.69, 8.41, 7.25], [0.53, 6.73, 6.63], [10.29, 0.85, 2.48], [3.03, 1.55, 0.78], [3.73, 8.85, 1.59], [3.96, 10.84, 3.33], [8.4, 1.88, 8.45], [2.62, 2.99, 9.79], [0.95, 3.02, 5.51], [0.91, 1.71, 7.83], [8.36, 6.35, 11.26], [10.21, 3.82, 4.17], [8.03, 5.34, 4.38], [2.5, 10.34, 6.05], [4.83, 8.41, 3.84], [1.3, 11.27, 1.78], [4.54, 1.23, 5.29], [8.23, 7.24, 2.64], [5.08, 3.81, 5.98], [3.56, 3.9, 2.88], [6.21, 10.51, 4.61], [6.85, 1.75, 6.37], [10.64, 2.56, 9.67], [2.63, 10.3, 11.06], [7.91, 0.33, 2.06], [2.89, 7.77, 10.58], [2.2, 9.01, 3.82], [8.96, 4.43, 9.39], [10.74, 9.1, 10.7], [1.19, 8.54, 1.2], [2.83, 8.6, 7.94], [4.65, 1.25, 10.2], [3.35, 6.18, 2.28], [6.88, 2.59, 1.03], [5.88, 4.95, 1.93], [4.87, 9.1, 6.32], [1.02, 0.89, 10.57], [8.61, 9.61, 9.34], [7.29, 6.28, 8.84], [5.64, 6.27, 6.77], [5.03, 5.72, 4.31], [3.95, 10.86, 8.19], [9.42, 0.02, 11.27], [10.41, 7.1, 1.23], [1.54, 4.62, 0.96], [9.1, 4.86, 2.01], [1.18, 4.4, 7.66], [4.91, 7.4, 8.98], [4.5, 3.58, 0.23], [0.22, 9.07, 5.52], [1.25, 4.9, 3.59], [4.65, 2.07, 7.77]], "Si": [[0.54, 0.8, 2.94], [2.29, 4.87, 2.31], [7.83, 5.4, 10.05], [9.38, 11.14, 1.6], [4.56, 5.21, 2.86], [5.99, 3.89, 0.68], [4.68, 5.36, 5.84], [1.79, 5.83, 7.16], [0.24, 1.24, 9.25], [1.43, 9.93, 4.91], [8.41, 9.3, 7.76], [10.89, 8.61, 0.96], [7.54, 0.84, 7.55], [3.58, 9.76, 7.08], [5.82, 8.96, 4.98], [8.23, 6.97, 4.25], [3.65, 2.41, 10.82], [9.86, 10.31, 10.07], [6.2, 7.13, 8.03], [7.21, 1.77, 2.38], [2.59, 8.84, 0.46], [9.45, 3.07, 8.67], [8.99, 6.38, 1.47], [8.8, 4.2, 3.49], [3.65, 9.25, 3.13], [2.04, 0.37, 0.41], [4.88, 0.78, 8.71], [3.3, 7.54, 9.05], [0.51, 3.55, 4.05], [0.49, 3.06, 7.03], [5.14, 0.35, 4.08], [10.68, 7.83, 6.09], [5.29, 2.25, 6.31]]}}, "density": {"method": "The volume that VASP's r²SCAN+rVV10 gave after the learned potential's quench.", "known_error": "It was 4% from the measured density (root mean square) in 45 oxide glasses and dense films.", "g_per_cm3": 2.35}, "thermal_conductivity": {"method": "Calculated by the harmonic theory of Allen and Feldman, in r²SCAN+rVV10 without spin, by our plane-wave PAW DFT code. That relaxed the cell's atoms again at its volume, to 0.003 eV/Å, and found its force constants by perturbation theory, at 500 eV and Γ. They were interpolated to 4×4×4 wavevectors, with the long-ranged forces of the Born charges. A mode's diffusivity sums its couplings to the others by the heat flux, and we gave that sum's delta function a Gaussian's standard deviation of 1.5 meV, which is four spacings of the lower half of the modes. The modes have Bose–Einstein statistics, and the structure is frozen at every temperature. Anharmonicity, the long free paths of sound waves, any electrons' heat and a film's interfaces are left out.", "known_error": "It usually reads low, and it failed its check on films. For about 55 bulk oxide glasses at room temperature, it gave a median 0.8 of the measured value, and 0.65 to 1.1 for eight in ten. About a quarter of those were measured as diffusivities, which we multiplied by our own heat capacities. For 19 oxide and nitride films the median was 0.8 too, but that range was 0.5 to 1.6, and it predicted the changes between one laboratory's films no better than assuming none. In–Zn and In–Ga–Zn oxides read 0.45 to 0.75, and no oxide of Hf or Zr could be checked. Other temperatures are nearly unchecked, and the cold values can be much lower still, as Si₃N₄'s was at 100 K.", "at_300_k_w_per_m_k": 1.02, "along_x_y_and_z_at_300_k_w_per_m_k": [1.06, 0.989, 1.02], "by_temperature_w_per_m_k": {"100 K": 0.516, "150 K": 0.713, "200 K": 0.849, "250 K": 0.948, "300 K": 1.02, "400 K": 1.12, "500 K": 1.19, "600 K": 1.23}}, "dielectric_response": {"method": "Perturbation theory in r²SCAN+rVV10 by our DFT code, on a shifted 2×2×2 mesh, with the ions' part from the harmonic modes at Γ. One soft mode can dominate that part in a cell.", "known_error": "These weren't themselves checked against measurements. In 356 oxide cells both constants were a median 2% above those of a method in VASP, whose static constant erred by about 25% against measured oxides. That one was 1.6 to 1.8 times too high for five of nine films with much La or Zr, and only 0.4 to 0.6 of the four highest measured constants, those of Nb₂O₅, SrTa₂O₆, LaLuO₃ and a bismuth borate.", "electronic_dielectric_constant": 2.24, "static_dielectric_constant": 4.24, "mean_born_charges_e": {"Ca": 2.3, "O": -1.62, "Si": 3.23}}, "run_times": ["r²SCAN+rVV10 relaxation, perturbation theory with a field and Allen–Feldman sums in our DFT code (101 atoms): 412 s on 16 vCPUs (AMD EPYC)."]}